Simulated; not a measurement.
{"formula": "Rb4La3ScSe8", "space_group": "R-3m", "property": "relaxed structure and formation energy", "method": {"name": "r²SCAN+rVV10", "program": "dft"}, "notes": ["A learned potential took the relaxation's first steps, and DFT finished it. No distortion of lower symmetry was looked for, except any that an order of spins or orbitals brings, so the crystal may be unstable against one.", "The hull is built from a list of measured and predicted phases of these elements, in the same method. Most of those were relaxed by a learned potential and then loosely by DFT, which in a few left the potential's cell as it was.", "In our tests the cohesive energies of 22 transition metals missed by 0.4 eV per atom on average, and a compound carries its elements' errors in proportion.", "A label such as Rb1 counts that element's sites, in the structure's order.", "The formation energy is relative to bcc Rb, double hcp La, hcp Sc (ferromagnetic in r²SCAN+rVV10, unlike the real metal; the moments lower that metal by about 40 meV per Sc atom) and trigonal Se.", "Our list of phases has no other structure of this formula, so none was compared.", "The gap in r²SCAN+rVV10 is typically 20 to 30% too narrow, by our tests."], "caution": "Some of these results are doubtful; see the notes after them.", "structure": {"cell": {"a": 8.667, "c": 23.666}, "sites": [["Rb", "3a", 0, 0, 0], ["Rb", "9e", 0.5, 0, 0], ["La", "9d", 0.5, 0, 0.5], ["Sc", "3b", 0, 0, 0.5], ["Se", "6c", 0, 0, 0.2361], ["Se", "18h", 0.1561, 0.8439, 0.5658]], "relaxed_in": "r²SCAN+rVV10", "before_relaxation": {"source": "a calculated one from the Alexandria database", "space_group": "R-3m", "cell": {"a": 8.737, "c": 23.978}, "sites": [["Rb", "3a", 0, 0, 0], ["Rb", "9e", 0.5, 0, 0], ["La", "9d", 0.5, 0, 0.5], ["Sc", "3b", 0, 0, 0.5], ["Se", "6c", 0, 0, 0.235], ["Se", "18h", 0.1564, 0.8436, 0.5649]]}}, "values": {"formation_energy_eV_per_atom": -2.006, "energy_above_hull_meV_per_atom": 26, "cohesive_energy_eV_per_atom": 4.62, "band_gap_eV": 2.2, "density_g_per_cm3": 4.64, "volume_Å3_per_atom": 32.07, "magnetic_order": "none", "dimensions_of_bonding": 3, "is_polar": false, "nearest_neighbours_Å": {"Sc–Se": 2.81, "La–Se": 2.99, "Rb–Se": 3.4}, "neighbours": {"Rb1": "6 Se at 3.58 Å [RbSe₆ octahedron, angles 80 to 100°]", "Rb2": "6 Se at 3.40 Å [RbSe₆ octahedron, angles 73 to 107°]", "La": "6 Se (2 at 2.99 and 4 at 3.02 Å) [LaSe₆ octahedron, angles 80 to 100°]", "Sc": "6 Se at 2.81 Å [ScSe₆ octahedron]", "Se1": "3 La at 2.99 Å and 3 Rb at 3.40 Å", "Se2": "1 Sc at 2.81 Å, 2 La at 3.02 Å and 3 Rb (2 at 3.40 and 1 at 3.58 Å)"}, "lowest_mixture_of_other_formulas": [{"formula": "RbLaSe2", "space_group": "R-3m", "share_of_atoms": 0.75, "formation_energy_eV_per_atom": -2.088, "structure_is_from": "the Materials Project"}, {"formula": "RbScSe2", "space_group": "R-3m", "share_of_atoms": 0.25, "formation_energy_eV_per_atom": -1.867, "structure_is_by_analogy": true}], "energy_above_that_mixture_meV_per_atom": 26}, "notes_on_the_results": {"notes": ["Through its 6 Se, La shares edges with 4 La and 2 Sc. Through its 6 Se, Sc shares edges with 6 La. That count leaves out Rb.", "No moments survive from a start with parallel spins.", "Whether the band gap is direct is left open, since the calculated cell is nearly 4 copies of a smaller one, whose bands it folds together."], "on_the_method": {"known_error": "On compounds with a large volume per atom in our tests, it missed measured formation enthalpies by 0.06 eV per atom and volumes by 1.7% on average. Its competing phases and elements may have used any of our builds. Put on one zero, their energies agreed within 0.13 meV per atom in nine of ten, but about one magnetic run in fifty ended in another state."}}, "run_times": {"relaxation_and_ground_state": ["The learned potential PET-MAD, first guess at the structure, which DFT may not use (16 atoms): 20 s on 4 vCPUs (Intel Xeon).", "r²SCAN+rVV10 single point (16 atoms, 25 k-points, spin-polarised): 26 s on 4 vCPUs (Intel Xeon).", "r²SCAN+rVV10 single point (16 atoms, 108 k-points): 9 s on 16 vCPUs (Intel Xeon).", "r²SCAN+rVV10 relaxation (16 atoms, 25 k-points, 4 steps): 7 s on 16 vCPUs (Intel Xeon).", "r²SCAN+rVV10 single point with band energies (16 atoms, 25 k-points, bands at 28 k-points): 10 s on 16 vCPUs (Intel Xeon).", "r²SCAN+rVV10 single point with band energies (16 atoms, 25 k-points, bands at 3 k-points): 12 s on 4 vCPUs (Intel Xeon).", "Together these used 11 vCPU-minutes."]}}